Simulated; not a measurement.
{"formula": "LaAuSb", "space_group": "P3m1", "property": "Bader charges", "method": {"name": "r²SCAN+rVV10, with Bader's analysis of the density", "program": "our DFT code", "known_error": "In our tests on over 100 crystals, our DFT code's and VASP's mean charges of an element differed by 0.01 e in the median, and by about 0.3 e at most, in perchlorates, where our DFT code's match a calculation with all the electrons."}, "notes": ["A Bader charge is not an oxidation state: in a salt it's usually smaller, and in an alloy it also counts how the atoms share the space.", "Our own script averages the atoms' charges, and gives any maximum of the density on a bond between two like atoms of a non-metal or metalloid to those atoms.", "Electrons between the atoms, as in an electride, count as an atom's unless the density has a maximum there.", "The values leave out spin–orbit coupling."], "structure": {"cell": {"a": 4.582, "c": 4.42}, "sites": [["La", "1a", 0, 0, 0], ["Au", "1b", "1/3", "2/3", 0.3954], ["Sb", "1c", "2/3", "1/3", 0.5363]], "relaxed_in": "r²SCAN+rVV10", "starting_structure": "a calculated one from the Alexandria database"}, "values": {"mean_charges_e": {"La": 1.61, "Au": -1.13, "Sb": -0.47}, "mean_basin_volumes_Å3": {"La": 23.0, "Au": 28.1, "Sb": 29.2}}, "ground_state": {"method": "r²SCAN+rVV10", "program": "our DFT code", "energy_above_hull_meV_per_atom": 66, "magnetic_order": "none"}, "notes_on_the_results": {"notes": ["The remaining notes are on the crystal's structure and ground state.", "Another structure of this formula, a measured one (COD 4123309) in space group P6_3/mmc, lies 62 meV per atom below the crystal."]}, "run_times": {"this_property": ["Our DFT code, r²SCAN+rVV10 single point with Bader charges (3 atoms, 15×15×15 k-mesh): 44 s on 4 vCPUs (Intel Xeon)."]}}